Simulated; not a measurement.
{"formula": "Ca4MgIr", "space_group": "C2/c", "property": "Bader charges", "method": {"name": "r²SCAN, with Bader's analysis of the density", "program": "our DFT code", "known_error": "In our tests on over 100 crystals, our DFT code's and VASP's mean charges of an element differed by 0.01 e in the median, and by about 0.3 e at most, in perchlorates, where our DFT code's match a calculation with all the electrons."}, "notes": ["Sites are numbered by element in the order of the structure's list, and are given only where an element's atoms differ by 0.05 e or more.", "A Bader charge is not an oxidation state: in a salt it's usually smaller, and in an alloy it also counts how the atoms share the space.", "Our own script averages the atoms' charges, and gives any maximum of the density on a bond between two like atoms of a non-metal or metalloid to those atoms.", "Electrons between the atoms, as in an electride, count as an atom's unless the density has a maximum there.", "The values leave out spin–orbit coupling."], "structure": {"cell": {"a": 9.27, "b": 13.665, "c": 6.292, "beta": 109.67}, "sites": [["Ca", "8f", 0.1052, 0.1636, 0.0555], ["Ca", "8f", 0.2302, 0.4237, 0.3677], ["Mg", "4e", 0, 0.625, 0.25], ["Ir", "4e", 0, 0.0004, 0.25]], "relaxed_in": "r²SCAN", "starting_structure": "a calculated one from the Alexandria database"}, "values": {"mean_charges_e": {"Ca": 1.13, "Mg": -2.05, "Ir": -2.49}, "charges_of_unlike_sites_e": {"Ca1": 1.08, "Ca2": 1.18}, "mean_basin_volumes_Å3": {"Ca": 19.9, "Mg": 66.2, "Ir": 42.0}}, "ground_state": {"method": "r²SCAN", "program": "our DFT code", "energy_above_hull_meV_per_atom": 37, "magnetic_order": "none"}, "run_times": {"this_property": ["Our DFT code, r²SCAN single point with Bader charges (12 atoms, 288 k-points): 16 s on 16 vCPUs (AMD EPYC)."]}}